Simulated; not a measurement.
{"formula": "BaAlSn", "space_group": "P-6m2", "property": "Mössbauer parameters", "of": {"nucleus": "119Sn"}, "method": {"name": "r²SCAN", "program": "dft", "known_error": "In our tests its isomer shifts missed 27 measured ones by 0.12 mm/s on average, and its splittings were typically a quarter off, and too large for tin(II)."}, "notes": ["The parameters are for atoms at rest. Velocities are for the γ ray of 23.87 keV. The splitting has the sign of eQVzz, for the excited level's tabulated quadrupole moment Q of −132 mb (Stone, IAEA, INDC(NDS)-0833, 2021).", "The isomer shift is against CaSnO₃ or SnO₂, from the density at the nucleus by a straight line that is fitted to the measured shifts of 27 sites. How well it ranks similar crystals hasn't been tested.", "Spin–orbit coupling is left out, which can move the gradients at and beside Sn. In our tests it moved some heavy elements' by next to nothing, and Bi's in Bi₂Se₃ by over half."], "structure": {"cell": {"a": 4.646, "c": 5.225}, "sites": [["Ba", "1a", 0, 0, 0], ["Al", "1d", "1/3", "2/3", 0.5], ["Sn", "1f", "2/3", "1/3", 0.5]], "relaxed_in": "r²SCAN", "starting_structure": "a calculated one from the Materials Project"}, "values": {"sites": {"Sn": {"isomer_shift_mm_per_s": 1.76, "quadrupole_splitting_mm_per_s": 0.39, "Vzz_1e21_V_per_m2": -4.67, "asymmetry": 0, "Vzz_axis": "along c"}}}, "ground_state": {"method": "r²SCAN", "program": "dft", "energy_above_hull_meV_per_atom": 15, "magnetic_order": "none"}, "notes_on_the_results": {"notes": ["By Löwdin's projections, Sn's valence shell holds 1.22 s and 2.98 p electrons, of which the p orbital along the axis of Vzz holds 1.10 electrons, and the two across it 0.94 each on average. These counts move charge from anions to cations, so they compare only between sites with like neighbours, and to about 0.03 electron. In our tests an imbalance of under 0.2 electron followed the gradient poorly. In a few test crystals an s electron was worth about +3.6 mm/s of shift, and a p electron −0.4.", "The remaining notes are on the crystal's structure and ground state.", "Another structure of this formula, one from Alexandria in space group P6_3/mmc, lies 5 meV per atom below the crystal."]}, "run_times": {"this_property": ["r²SCAN single point with electric field gradients (3 atoms, 12,672 k-points): 15 s on 16 vCPUs (AMD EPYC).", "r²SCAN single point with electric field gradients (3 atoms, 4,800 k-points): 20 s on 4 vCPUs (AMD EPYC).", "r²SCAN single point (3 atoms, 2,548 k-points): 14 s on 4 vCPUs (AMD EPYC).", "Together these used 6.3 vCPU-minutes."]}}